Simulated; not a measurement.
{"material": "A free film of monoclinic (P2₁/c) ZrO2 with (-101) faces, 8 layers of cations thick, at its crystal's own lattice, with 4 × (H2O taken up) on each face of the cell", "series": ["A free film of monoclinic (P2₁/c) ZrO2 with (-101) faces, 8 layers of cations thick, at its crystal's own lattice, with both faces ended alike. What changes is the ending.", "A free film of a compound in the phase monoclinic (P2₁/c) with (-101) faces, 8 layers of cations thick, at its crystal's own lattice, with 4 × (H2O taken up) on each face of the cell. What changes is the compound.", "A free film of ZrO2 with faces that come from the fluorite cube's {110}, 8 layers of cations thick, at its crystal's own lattice, with 4 × (H2O taken up) on each face of the cell. What changes is the phase and its face.", "A free film of monoclinic (P2₁/c) ZrO2 with (-101) faces, 8 layers of cations thick, at its crystal's own lattice, with n × (H2O taken up) on each face of the cell. What changes is the number n."], "method": "Plane-wave PAW DFT in VASP 6.6.1, with static nuclei and a 600 eV cutoff, on a neutral periodic film of Zr16O40H16 with 14 Å of vacuum and a dipole correction. It was cut from the crystal's r²SCAN+rVV10 structure (indexed on a cell of 5.130, 5.234 and 5.291 Å at 90.0°, 99.1° and 90.0°), with a face of 5.234 × 6.760 Å at 90.0°. Energies are on a 2×1 k-mesh that is shifted off Γ. Levels are on a 2×2 one with Γ, which can miss a band's edge, and so are HSE06's energies, as differences from r²SCAN+rVV10's. One-shot HSE06 is HSE06's energy and levels on r²SCAN+rVV10's orbitals, without self-consistency. There is no vibrational energy, substrate or electrode. The learned potential PET-MAD, with an electrostatic term of ours, relaxed 723 arrangements of a face on 1 cut of the crystal, with the inside held, and then 48 whole films. It also relaxed 3 starts made from the forms that like films take at another thickness or strain, in a smaller cell or in a like compound. This film comes from such a start. With steps from PET-MAD, r²SCAN+rVV10 relaxed 5 structures, and this is the lowest that keeps the phase. The others ended +0.09, +0.17, +0.23 and +0.30 eV from it. No larger cell was searched, and no other phase unless this film or a like one fell into it. Every atom was free, with no symmetry. The other functionals' values are single points on that structure and on its crystal's. By our own marks, a film keeps its phase if at most a twentieth of its middle layers' bonds break, as few are new, and as vectors they lie within 0.42 Å of the crystal's on average. A bond that moves by over 1.2 Å counts as broken.", "known_errors": ["r²SCAN+rVV10's adsorption energies of water, with no vibrations, against 10 heats measured on oxides' powders: 39% off on average (our mark is 25%), and 10 are too large in size; the changes between them are 59% off (mark 50%), and 26 of 33 go the right way. This missed our marks.", "r²SCAN+rVV10's adsorption energies of water and ammonia, with no vibrations, against 6 from thermal desorption off single faces of TiO2 and MgO: 24% off on average (our mark is 25%), and 5 are too large in size; the changes between them are 40% off (mark 50%), and 6 of 6 go the right way. This met our marks.", "r²SCAN+rVV10's surface energies with water, against 7 measured on powders: 62% off on average (our mark is 25%), and 0 are too large in size; the changes between them are 92% off (mark 50%), and 13 of 17 go the right way. This missed our marks.", "The crystals' ionisation energies in HSE06, one-shot or self-consistent, against 9 from photoemission on oxides and GaN: 7% off on average (our mark is 10%), and 3 are too large in size; the changes between them are 71% off (mark 50%), and 24 of 27 go the right way. This missed our marks.", "A search with twice the effort, from another seed, found a lower form, by over 0.02 J/m², in 3 of 34 films with an ending or moved ions that keep their phase. The largest gain was 0.09 J/m², or 8% of their mean surface energy.", "The records give the forms so found, but a film with no such start may have missed as much.", "With hydrogen on the faces, the levels depend on which of several nearly tied arrangements is lowest. In 33 of our first 94 watered films with several forms, those within 0.1 eV of each other differed by over 0.5 eV in the vacuum's step, and by up to 1.9 eV, or 30% of an ionisation energy.", "In PBEsol, Quantum ESPRESSO's energies for each area differ from VASP's by 1.1% on average, in 82 of our bare films.", "On average over the 319 of our bare ZrO2 films that had both, one-shot HSE06 differs from self-consistent HSE06 by 0.2% in the energy for each area, +0.05 eV (+0.6%) in the ionisation energy and +0.12 eV (+2.4%) in the gap."], "doubts": ["Some of these results are doubtful; see the notes after them."], "thickness_at_the_crystal's_density_nm": 1.59, "r²SCAN+rVV10_phase": "Of the 78 bonds that its middle has as cut, it has broken 0, and it has made 0 new. As vectors they lie 0.07 Å from the crystal's. The coordination there is 6.7. So it keeps its phase.", "energies": {"about": "The film's energy over that of its crystal and the gases, for the area of its two faces, so it's their mean. The cell takes up 8 H2O, as free molecules at 0 K.", "surface_energy_J_per_m2": {"r²SCAN+rVV10": -0.634, "r²SCAN": -0.622, "PBEsol": -0.702, "LDA": -1.151, "one-shot HSE06": -0.449}, "the_compound's_usual_phase": "monoclinic (P2₁/c)", "the_film's_energy_over_that_phase's_crystal_and_the_gases_meV_per_cation": {"r²SCAN+rVV10": -175.1, "r²SCAN": -171.8, "PBEsol": -193.7, "LDA": -317.6, "one-shot HSE06": -124.0}, "coverage": "11.31 × (H2O taken up) per nm²", "energy_of_the_change_from_the_bare_film_eV": {"for": "each (H2O taken up)", "r²SCAN+rVV10": -1.263, "r²SCAN": -1.153, "PBEsol": -1.128, "LDA": -1.473, "one-shot HSE06": -1.003, "methods_agree_on_the_sign": "yes"}}, "r²SCAN+rVV10_stress": {"about": "The film's stress beyond its crystal's, as the mean of its two faces. It's positive where a face would shrink, and x is along the cell's first axis.", "surface_stress_N_per_m": {"xx": 0.62, "yy": -0.02, "xy": 0.01}}, "levels_eV": {"the_top's_vacuum_over_the_bottom's": {"r²SCAN+rVV10": -0.01, "r²SCAN": -0.01, "PBEsol": -0.01, "LDA": -0.01}, "about_the_edges": "Against the vacuum beside each face. The film's own edges are its last filled and first empty levels, wherever in the film they lie. The crystal's edges are those of the bulk, placed by the mean potential at the middle layers' cations, so they leave out surface states and confinement.", "the_film's_own_edges": {"r²SCAN+rVV10": {"top": {"ionisation_energy": 7.02, "electron_affinity": 2.78}, "bottom": {"ionisation_energy": 7.03, "electron_affinity": 2.79}, "gap": 4.24}, "one-shot HSE06": {"top": {"ionisation_energy": 7.76, "electron_affinity": 2.34}, "bottom": {"ionisation_energy": 7.76, "electron_affinity": 2.35}, "gap": 5.42}}, "the_crystal's_edges": {"r²SCAN+rVV10": {"top": {"ionisation_energy": 7.0, "electron_affinity": 2.86}, "bottom": {"ionisation_energy": 7.01, "electron_affinity": 2.86}, "gap": 4.14}, "one-shot HSE06": {"top": {"ionisation_energy": 7.73, "electron_affinity": 2.42}, "bottom": {"ionisation_energy": 7.74, "electron_affinity": 2.43}, "gap": 5.31}}, "change_in_the_crystal's_ionisation_energy_from_the_bare_film_as_the_faces'_mean": {"r²SCAN+rVV10": 0.33, "one-shot HSE06": 0.33, "methods_agree_on_the_sign": "yes"}}, "r²SCAN+rVV10_structure": {"about": "Coordinations are Hoppe's effective ones, with their weighted bond lengths. An anion's charge is Bader's, with its hydrogens'. A face's anions are those down to 1.2 Å under its outer layer of cations.", "space_group_within_0.05_A": "P2_1", "its_cut_leaves_two_like_faces": true, "the_crystal": {"coordination": 6.7, "bond_A": 2.143, "bader_charge_e": 2.67, "anions": ["4 O on 3 cations at 2.10 Å, -1.31 e", "4 O on 4 cations at 2.21 Å, -1.36 e"]}, "layers_of_cations_from_the_top": {"coordination": [6.6, 6.6, 6.7, 6.7, 6.7, 6.7, 6.6, 6.6], "bond_A": [2.142, 2.14, 2.141, 2.142, 2.142, 2.14, 2.14, 2.142], "bader_charge_e": [2.7, 2.67, 2.67, 2.67, 2.67, 2.67, 2.67, 2.7]}, "spacings_between_them_A": [2.031, 2.003, 1.988, 1.996, 1.988, 2.003, 2.031], "their_changes_from_the_crystal's_percent": [2.5, 1.1, 0.3, 0.7, 0.3, 1.0, 2.5], "each_face's_anions_and_any_foreign_ones_inside": {"top": ["3 O on 3 cations at 2.10 Å, -1.30 e", "2 OH on 1 cation at 2.11 Å, -0.69 e", "1 OH on 2 cations at 2.16 Å, -0.69 e", "1 OH on 3 cations at 2.29 Å, -0.70 e", "1 OH2 on 0 cations, +0.01 e", "1 OH2 on 1 cation at 2.25 Å, -0.01 e"], "bottom": ["3 O on 3 cations at 2.10 Å, -1.30 e", "2 OH on 1 cation at 2.11 Å, -0.69 e", "1 OH on 2 cations at 2.16 Å, -0.69 e", "1 OH on 3 cations at 2.29 Å, -0.70 e", "1 OH2 on 0 cations, +0.01 e", "1 OH2 on 1 cation at 2.25 Å, -0.01 e"]}, "cell_A": [[5.234, 0.0, 0.0], [0.0, 6.76, 0.0], [0.0, 0.0, 34.1]], "fractional_positions": {"O": "0.6383 0.4941 0.7940; 0.6720 0.1371 0.7653; 0.1928 0.0402 0.7631; 0.3016 0.6505 0.7433; 0.8045 0.7904 0.7299; 0.7924 0.3774 0.7035; 0.2664 0.3104 0.7033; 0.1652 0.8993 0.6809; 0.6666 0.0573 0.6717; 0.7436 0.6468 0.6490; 0.2587 0.5707 0.6441; 0.3292 0.1568 0.6208; 0.8325 0.3216 0.6126; 0.7575 0.9064 0.5910; 0.2438 0.8325 0.5846; 0.1717 0.4178 0.5617; 0.6708 0.5824 0.5551; 0.7453 0.1658 0.5324; 0.2601 0.0934 0.5259; 0.3355 0.6776 0.5030; 0.8357 0.8419 0.4970; 0.7601 0.4262 0.4740; 0.2455 0.3538 0.4676; 0.1710 0.9371 0.4448; 0.6722 0.1019 0.4382; 0.7440 0.6872 0.4153; 0.2578 0.6133 0.4089; 0.3326 0.1982 0.3874; 0.8295 0.3630 0.3791; 0.7591 0.9491 0.3558; 0.2440 0.8731 0.3509; 0.1671 0.4625 0.3282; 0.6658 0.6206 0.3190; 0.7668 0.2096 0.2966; 0.2928 0.1425 0.2964; 0.3050 0.7293 0.2700; 0.8019 0.8693 0.2566; 0.6932 0.4796 0.2368; 0.1725 0.3825 0.2347; 0.1393 0.0254 0.2060", "H": "0.7848 0.5762 0.7886; 0.1072 0.0324 0.7880; 0.6682 0.2736 0.7770; 0.5034 0.5511 0.7770; 0.4912 0.0858 0.7666; 0.2645 0.7824 0.7542; 0.6243 0.7525 0.7320; 0.3785 0.3040 0.7259; 0.8789 0.2159 0.2740; 0.1248 0.7672 0.2680; 0.7649 0.7375 0.2457; 0.9917 0.4339 0.2333; 0.0041 0.9685 0.2229; 0.1688 0.2459 0.2229; 0.6077 0.4875 0.2119; 0.2857 0.9433 0.2115", "Zr": "0.9396 0.0891 0.7145; 0.0501 0.6036 0.6972; 0.5554 0.3496 0.6536; 0.4536 0.8680 0.6390; 0.9573 0.6124 0.5953; 0.0454 0.1270 0.5797; 0.5454 0.8718 0.5370; 0.4597 0.3877 0.5215; 0.9598 0.1316 0.4784; 0.0456 0.6477 0.4630; 0.5456 0.3930 0.4202; 0.4577 0.9074 0.4046; 0.9540 0.6518 0.3609; 0.0559 0.1703 0.3464; 0.5505 0.9163 0.3027; 0.4402 0.4307 0.2855"}}, "notes_on_the_results": {"doubts": ["Some of its molecules are on no cation, and can turn at little cost, so its levels and the vacuum's step are those of just one of many nearly tied arrangements."]}, "run_times": ["a crystal's r²SCAN+rVV10 relaxation in VASP, with steps from PET-MAD (12 atoms): 274 s on 16 vCPUs (AMD EPYC).", "a search of the faces with the learned potential PET-MAD, 5 runs (48 to 72 atoms): 136 to 553 s each on 16 vCPUs (AMD EPYC, Intel Xeon).", "a film's r²SCAN+rVV10 relaxation in VASP, with steps from PET-MAD, 6 runs (48 to 72 atoms): 610 to 1,374 s each on 16 vCPUs (AMD EPYC, Intel Xeon).", "relaxations with the learned potential PET-MAD, 3 runs (48 to 72 atoms): 42 to 52 s each on 8 vCPUs (AMD EPYC).", "a film's single points in VASP, in r²SCAN+rVV10, r²SCAN, PBEsol and the LDA, with Bader's charges by critic2, 2 runs (48 to 72 atoms): 662 to 989 s each on 16 vCPUs (AMD EPYC, Intel Xeon).", "a film's one-shot HSE06 single point in VASP, after one in r²SCAN+rVV10, 2 runs (48 to 72 atoms): 820 to 1,636 s each on 16 vCPUs (AMD EPYC).", "a crystal's single points in VASP, in r²SCAN+rVV10, r²SCAN, PBEsol and the LDA, with Bader's charges by critic2 (12 atoms): 153 s on 8 vCPUs (AMD EPYC).", "a crystal's one-shot HSE06 single point in VASP, after one in r²SCAN+rVV10, 2 runs (12 atoms): 177 to 197 s each on 8 vCPUs (AMD EPYC).", "a crystal's single points in VASP, in r²SCAN+rVV10, r²SCAN, PBEsol and the LDA, with Bader's charges by critic2 (12 atoms): 179 s on 16 vCPUs (AMD EPYC).", "a film's HSE06 single point in VASP, after one in r²SCAN+rVV10 (48 atoms): 4,230 s on 32 vCPUs (Intel Xeon).", "a crystal's HSE06 single point in VASP, after one in r²SCAN+rVV10 (12 atoms): 1,122 s on 16 vCPUs (AMD EPYC).", "a molecule's r²SCAN+rVV10 relaxation in VASP, and its single points in the other functionals (3 atoms): 457 s on 16 vCPUs (AMD EPYC)."]}